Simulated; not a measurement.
{"formula": "ZnRh2Se4", "space_group": "Fd-3m", "property": "point defect", "of": {"defect": "Se on Zn's site"}, "method": {"name": "HSE06 supercell at one k-point, with the atoms held where r²SCAN left them after a search in PBEsol, and corrected for its size", "program": "VASP 6.6.1, with our DFT code for the band gap and the permittivities, and pydefect 0.10.1 for the correction"}, "notes": ["Only the nearest neighbours are listed, so longer bonds may be left out."], "caution": "Some of these results are doubtful; see the notes after them.", "structure": {"origin_choice": 2, "cell": {"a": 10.454}, "sites": [["Zn", "8a", 0.125, 0.125, 0.125], ["Rh", "16d", 0.5, 0.5, 0.5], ["Se", "32e", 0.2623, 0.2623, 0.2623]], "relaxed_in": "r²SCAN", "starting_structure": "a calculated one, made by putting other elements into a structure from the Materials Project or the Crystallography Open Database and relaxing it with the learned potential PET-OMat"}, "values": {"host_band_gap_eV": 1.33, "stable_charges": [0], "further_charges_may_be_stable": true, "transition_levels": []}, "ground_state": {"method": "r²SCAN", "program": "our DFT code", "energy_above_hull_meV_per_atom": 5, "magnetic_order": "none"}, "notes_on_the_results": {"notes": ["Charges from +4 to 0 were calculated, in a supercell of 56 atoms whose images lie 10.5 Å apart. There, at one mean-value k-point, away from Γ, VASP relaxed 18 defect structures with PBEsol, and then, with r²SCAN, the best at each charge that the defect held. A relaxation stops, often at its first step in the second functional, once it is predicted to gain under 4 meV more in the first or 8 meV in the second, and that gain is counted. One that runs out of steps may have up to 50 meV left. The size correction (after Kumagai and Oba) uses a static permittivity of 15.4.", "VASP then ran HSE06 on two of the defect's structures and on the perfect cell, with the atoms held. Those are the states that were stable in r²SCAN or might become so, and the hybrid hasn't tested any other charge. The valence-band top is the perfect cell's highest level, moved by r²SCAN's step from its k-point to the true top, and the gap of 1.3 eV is HSE06's by our DFT code.", "The defect is neutral at every Fermi level, with no level found in the gap. No positive state was found to be stable in the gap (though the crossing (+2/0) lies only 0.02 eV inside the valence band). No negative state was found to be stable in the gap.", "Counting from the valence-band top, the study from r²SCAN's energies, in the same gap, has (+2/0) unsettled at 0.20 eV.", "At a charge of 0, it has 3 Se at 2.51 Å, where Zn had 4 Se at 2.49 Å (of which 1 Se is now 3.33 Å away), and lies 0.8 Å off the site.", "No run was made at a negative charge, since the search stops where PBEsol shows no level of the defect's own for more electrons, so such a state isn't ruled out. Not every starting structure settled in the search for a distortion that traps an electron at a charge of +2, so a lower state at a charge of +1 may have been missed.", "The remaining notes are on the crystal's structure and ground state.", "At its size, the gap in r²SCAN is typically 20 to 40% too narrow, by our tests, and can be under half the real one."], "on_the_method": {"known_error": "This sort of defect wasn't checked systematically, but donors' levels deeper than 0.1 eV were 0.3 eV from measured ones on average, and anion vacancies' 0.5 eV."}}, "run_times": {"this_property": ["Our DFT code, r²SCAN single point (14 atoms, 3×3×3 k-mesh): 6 s on 4 vCPUs (AMD EPYC).", "Our DFT code, HSE06 single point with band energies (14 atoms, 4×4×4 k-mesh, bands at 3 k-points): 89 s on 16 vCPUs (AMD EPYC).", "Our DFT code, r²SCAN single point with band energies (14 atoms, 4×4×4 k-mesh, bands at 4 k-points): 9 s on 4 vCPUs (Intel Xeon).", "Our DFT code, r²SCAN DFPT Γ-point phonons, permittivity and Born charges with their ground state (14 atoms, 5×5×5 k-mesh, further k-points of its own for the field's response): 72 s on 16 vCPUs (AMD EPYC).", "pydefect, finite-size charge corrections, 15 runs: 2 to 3 s each on 4 vCPUs (AMD EPYC), summing to 32 s.", "Its runs, timed or not, include those on the perfect crystal, and the semilocal search for the defect's structures."]}}